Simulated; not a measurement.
{"formula": "LaAg3Al2", "space_group": "Cmcm", "property": "optical response and colour of a metal", "method": {"name": "r²SCAN", "program": "dft", "known_error": "In our tests on 21 metals, its reflectance near 633 nm missed the measured one by 4 percentage points in the median, but by 19 to 28 in copper, TiN and AuAl₂, and in an earlier test by 38 in VN."}, "notes": ["The spectrum is that of independent particles, without local fields or spin–orbit coupling. The free electrons' damping isn't calculated, but taken as 0.1 eV. The transitions between bands are smeared by 0.1 eV, and their lifetimes, which would smooth peaks and dips, are left out.", "A reflectance is a flat surface's at normal incidence, and the colour is that of its mirror reflection in daylight. They and ε are means over polarisations. The film is free-standing and has that mean ε, and the sunlight is AM1.5G. The sphere is far smaller than the wavelength, and a value for a range is a mean over photon energy.", "r²SCAN puts the filled d bands of Ag too high, so any transitions from them begin too low, in a true metal by some tenths of an eV. r²SCAN misplaces the f levels of La, so the transitions from or to them are unreliable.", "The lowest plasmon is taken as the first energy at which ε₁ rises through zero with an ε₂ under 2, or under 5 if that zero is sharp. The strongest peak of energy loss can lie far higher. Over 8 eV ε₁ often grazes zero, so the plasmon can be many eV wide, and another zero could have counted. Its energy hasn't been tested against measurement."], "values": {"unscreened_plasma_energy_of_free_electrons_eV": 3.53, "least_unscreened_plasma_energy_over_polarisations_eV": 3.27, "polarisation_of_plasmon_and_onset": "along a", "lowest_plasmon_eV": 10.99, "interband_onset_eV": null, "reflectance_percent": {"450 nm": 50, "550 nm": 53, "633 nm": 56, "650 nm": 56}, "permittivity_at_633_nm": {"ε1": -3.0, "ε2": 19}, "interband_ε2": {"0.5 eV": 58, "0.75 eV": 41, "1 eV": 39, "1.25 eV": 26, "1.5 eV": 26, "2 eV": 18, "3 eV": 14, "5 eV": 6.5}, "plasmonic_quality_−ε1/ε2_at_633_nm": 0.16, "colour_CIELAB": {"L*": 78, "a*": 2, "b*": 3, "C*": 4}, "sunlight_absorbed_by_an_opaque_piece_percent": 42, "daylight_through_a_10_nm_film_percent": 27, "width_of_hyperbolic_range_eV": 0.0, "absorption_of_a_small_sphere_in_water_um2_per_um3": {"400 to 700 nm": 17, "700 to 1350 nm": 5.5}, "mean_interband_ε2_from_800_to_2500_nm": 36}, "structure": {"cell": {"a": 10.427, "b": 8.737, "c": 5.453}, "sites": [["La", "4c", 0, 0.1844, 0.25], ["Ag", "4c", 0, 0.5565, 0.25], ["Ag", "8g", 0.1854, 0.7801, 0.25], ["Al", "8e", 0.2853, 0, 0]], "relaxed_in": "r²SCAN", "starting_structure": "a calculated one from the Alexandria database"}, "ground_state": {"method": "r²SCAN", "program": "dft", "energy_above_hull_meV_per_atom": 49, "magnetic_order": "none"}, "notes_on_the_results": {"notes": ["The free electrons' plasma energy is 3.53 eV (3.9 along a, 3.4 along b and 3.3 along c). The plasmon is given for light polarised along a, where the crystal conducts best. That polarisation's ε₁ first rises through zero at 1.49 eV, but with an ε₂ of 20 that is too damped to count as a plasmon. The lowest zero that is sharp, or has little loss, is the plasmon at 10.99 eV.", "For light polarised along a, the ε₂ of the transitions between bands is already over 1 at 0.3 eV, the lowest energy that is looked at, so no onset is given. A clear window, in which it stays under 1 just above the plasmon, is looked for only where the plasmon lies under 5 eV.", "At 633 nm, depending on the polarisation, it reflects 54% along a, 54% along b and 60% along c, a contrast of 6 points.", "The absorption of a small sphere of it in water has no strong, clear peak between 0.5 and 5 eV, but rises to 81 μm² per μm³ by 5 eV. The sphere's plasmon needs ε₁ near −3.5 and a small ε₂.", "From 2.32 eV to 2.70 eV, ε₁ is negative for one polarisation and positive for another, and that is the widest of several such stretches. But to count as hyperbolic it has to be larger in size than ε₂ in both, and no such range is 0.05 eV wide. Within that stretch it comes nearest at 2.52 eV, where ε is 3.3 + 14i along a, −3.1 + 15i along b and −4.1 + 12i along c.", "The remaining notes are on the crystal's structure and ground state.", "The crystal lies 49 meV per atom above another structure of this formula, one from the Materials Project in space group Cmmm."]}, "run_times": {"this_property": ["r²SCAN single point with independent-particle optics (12 atoms, 250 k-points, 171 bands, k·p interpolation between the k-points): 4.7 min on 4 vCPUs (Intel Xeon)."]}}